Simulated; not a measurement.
{"formula": "La2CoGa", "space_group": "Cmcm", "property": "Bader charges", "method": {"name": "r²SCAN, with Bader's analysis of the density", "program": "our DFT code", "known_error": "In our tests on over 100 crystals, our DFT code's and VASP's mean charges of an element differed by 0.01 e in the median, and by about 0.3 e at most, in perchlorates, where our DFT code's match a calculation with all the electrons."}, "notes": ["Sites are numbered by element in the order of the structure's list, and are given only where an element's atoms differ by 0.05 e or more.", "A Bader charge is not an oxidation state: in a salt it's usually smaller, and in an alloy it also counts how the atoms share the space.", "Our own script averages the atoms' charges, and gives any maximum of the density on a bond between two like atoms of a non-metal or metalloid to those atoms.", "Electrons between the atoms, as in an electride, count as an atom's unless the density has a maximum there.", "The remaining notes are on the crystal's structure and ground state.", "r²SCAN puts the magnetic metals Cr, Fe and Co too low in energy beside many of their compounds, so one that has been made can seem unstable, most of all where that element is among its competing phases."], "values": {"mean_charges_e": {"La": 1.05, "Co": -0.97, "Ga": -1.12}, "charges_of_unlike_sites_e": {"La1": 0.87, "La2": 1.22}, "mean_basin_volumes_Å3": {"La": 24.8, "Co": 19.9, "Ga": 29.9}}, "structure": {"cell": {"a": 5.298, "b": 11.02, "c": 6.816}, "sites": [["La", "4a", 0, 0, 0], ["La", "4c", 0, 0.3149, 0.25], ["Co", "4c", 0, 0.8304, 0.25], ["Ga", "4c", 0, 0.6153, 0.25]], "relaxed_in": "r²SCAN", "starting_structure": "a calculated one from the Alexandria database"}, "ground_state": {"method": "r²SCAN", "program": "our DFT code", "energy_above_hull_meV_per_atom": 139, "magnetic_order": "none"}, "run_times": {"this_property": ["Our DFT code, r²SCAN single point with Bader charges (8 atoms, 480 k-points): 60 s on 4 vCPUs (Intel Xeon)."]}}